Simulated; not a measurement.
{"formula": "Cd4BeS5", "space_group": "I-4", "property": "phonon spectrum", "method": {"name": "harmonic phonons by finite displacements in r²SCAN", "program": "The DFT code for the forces and phonopy 4.13 for the dynamical matrices, with our own scripts for the force constants, their interpolation and the sums", "known_error": "In our tests of r²SCAN on insulators without moments, the highest optical frequency at Γ, without any longitudinal shift, was typically 1.3% from the measured one (91 crystals) and the entropy at 298 K 1.2% (62), with nine in ten within about 6 and 4%, but one soft polar mode was 30% too low. Those tests had phonopy's usual interpolation, and not this one, which hasn't been tested against measurement. It's least sure for the softest sound waves, which it can make too stiff or too soft, and so for the displacements, above all in layers, chains or molecules."}, "notes": ["The force constants are from frozen waves at 4 distinct wavevectors, on a superlattice that is at least 11 Å across.", "The LO–TO splitting is from Born charges and ε∞ found by perturbation theory with r²SCAN.", "The optical frequencies at Γ are without the shift of the longitudinal modes.", "The sums over the modes are given whether or not the crystal survives to each temperature, and leave out anharmonicity and thermal expansion.", "An instability between the calculated wavevectors could be missed, as could a weak one to a uniform strain.", "The Debye temperature is that of a Debye spectrum with the same mean frequency, and can lie far from the usual one, which rests on the sound waves.", "Wavevectors q are in the reciprocal axes of the conventional cell. After ≡ comes the shortest equivalent one.", "The remaining notes are on the crystal's structure and ground state.", "The gap in r²SCAN is typically 20 to 30% too narrow, by our tests."], "structure": {"cell": {"a": 8.922, "c": 5.691}, "sites": [["Cd", "8g", 0.1045, 0.2902, 0.4999], ["Be", "2a", 0, 0, 0], ["S", "2c", 0, 0.5, 0.25], ["S", "8g", 0.0837, 0.8217, 0.786]], "relaxed_in": "r²SCAN", "starting_structure": "a calculated one, made by putting other elements into a structure from the Materials Project or the Crystallography Open Database and relaxing it with the learned potential PET-OMat"}, "values": {"has_imaginary_modes": false, "highest_frequency_cm-1": 507, "optical_frequencies_at_gamma_cm-1": [63, 65, 69, 69, 74, 94, 94, 102, 134, 202, 202, 208, 254, 263, 263, 264, 273, 273, 286, 290, 302, 302, 302, 318, 473, 479, 479], "highest_longitudinal_frequency_at_gamma_cm-1": 507, "frequencies_at_zone_boundary_cm-1": {"q = (1/2, 1/2, 0)": [45, 45, 51, 55, 59, 61, 69, 80, 88, 99, 105, 128, 208, 222, 222, 241, 253, 265, 268, 274, 281, 287, 292, 297, 299, 304, 324, 479, 480, 507], "q = (1/2, 0, 1/2)": [45, 46, 52, 54, 59, 66, 68, 79, 89, 97, 119, 130, 214, 219, 223, 244, 247, 252, 264, 268, 274, 286, 290, 299, 303, 305, 328, 481, 487, 496], "q = (0, 0, 1) ≡ (1, 0, 0)": [50, 53, 53, 58, 58, 58, 61, 85, 85, 95, 122, 131, 213, 213, 231, 246, 264, 264, 268, 274, 274, 278, 284, 295, 295, 297, 329, 484, 495, 495]}, "dispersion_cm-1": {"(ζ, 0, 0)": {"ζ = 0": [0, 0, 0, 63, 65, 69, 69, 74, 94, 94, 102, 134, 202, 208, 230, 254, 263, 264, 264, 273, 286, 290, 290, 302, 302, 302, 318, 473, 479, 507], "ζ = 1/2*": [37, 42, 53, 60, 60, 63, 70, 73, 89, 98, 100, 133, 208, 220, 221, 249, 260, 264, 270, 274, 278, 283, 289, 296, 299, 301, 324, 478, 487, 501], "ζ = 1": [50, 53, 53, 58, 58, 58, 61, 85, 85, 95, 122, 131, 213, 213, 231, 246, 264, 264, 268, 274, 274, 278, 284, 295, 295, 297, 329, 484, 495, 495]}, "(ζ, ζ, 0)": {"ζ = 0": [0, 0, 0, 63, 65, 69, 69, 74, 94, 94, 102, 134, 202, 208, 230, 254, 263, 264, 264, 273, 286, 290, 290, 302, 302, 302, 318, 473, 479, 507], "ζ = 1/4*": [25, 34, 54, 56, 62, 63, 68, 72, 92, 95, 101, 133, 207, 214, 223, 249, 258, 264, 267, 273, 283, 289, 292, 297, 300, 303, 321, 476, 479, 507], "ζ = 1/2": [45, 45, 51, 55, 59, 61, 69, 80, 88, 99, 105, 128, 208, 222, 222, 241, 253, 265, 268, 274, 281, 287, 292, 297, 299, 304, 324, 479, 480, 507]}, "(0, 0, ζ)": {"ζ = 0": [0, 0, 0, 63, 65, 69, 69, 74, 94, 94, 103, 134, 202, 202, 237, 254, 263, 263, 271, 273, 273, 286, 299, 302, 302, 302, 318, 479, 479, 501], "ζ = 1/2*": [49, 49, 53, 58, 58, 64, 67, 82, 91, 91, 115, 130, 219, 219, 223, 248, 248, 252, 264, 273, 273, 273, 290, 303, 303, 304, 329, 486, 486, 492], "ζ = 1": [50, 53, 53, 58, 58, 58, 61, 85, 85, 95, 122, 131, 213, 213, 231, 246, 264, 264, 268, 274, 274, 278, 284, 295, 295, 297, 329, 484, 495, 495]}}, "density_of_states": {"bin_width_cm-1": 40, "percent_of_modes": [2, 23, 12, 4, 0, 10, 20, 17, 3, 0, 0, 1, 9]}, "mean_frequency_cm-1": 213, "mean_frequency_by_element_cm-1": {"Cd": 100, "Be": 449, "S": 256}, "debye_temperature_of_the_mean_frequency_K": 408, "widest_gap_cm-1": 143, "branch_groups": [{"branches": 12, "range_cm-1": [0, 134], "kinetic_energy_percent": {"Cd": 86, "S": 13}}, {"branches": 14, "range_cm-1": [202, 306], "kinetic_energy_percent": {"S": 86, "Cd": 11}}, {"branches": 1, "range_cm-1": [318, 330], "kinetic_energy_percent": {"S": 95}}, {"branches": 3, "range_cm-1": [473, 507], "kinetic_energy_percent": {"Be": 86, "S": 13}}], "zero_point_energy_meV_per_atom": 39.6, "vibrational_free_energy_meV_per_atom": {"50 K": 39, "100 K": 34, "200 K": 16, "298 K": -13, "600 K": -141, "1000 K": -370}, "vibrational_entropy_J_per_K_mol_atoms": {"50 K": 4.9, "100 K": 11.9, "200 K": 23.5, "298 K": 32.0, "600 K": 48.4, "1000 K": 60.9}, "isochoric_heat_capacity_J_per_K_mol_atoms": {"50 K": 7.3, "100 K": 13.3, "200 K": 19.9, "298 K": 22.3, "600 K": 24.2, "1000 K": 24.7}, "isochoric_specific_heat_at_298_K_J_per_g_K": 0.36, "mean_on_site_force_constant_N_per_m": {"Cd": 97, "Be": 112, "S": 136}, "rms_displacement_along_one_axis_at_298_K_Å": {"Cd": 0.122, "Be": 0.106, "S": 0.105}, "rms_displacement_along_one_axis_at_0_K_Å": {"Cd": 0.045, "Be": 0.07, "S": 0.052}, "rms_displacement_by_axis_at_298_K_Å": {"Cd": {"c": 0.122, "perpendicular to c": 0.123}, "Be": {"c": 0.106, "perpendicular to c": 0.107}, "S": {"c": 0.104, "perpendicular to c": 0.105}}}, "ground_state": {"method": "r²SCAN", "program": "dft", "energy_above_hull_meV_per_atom": 25, "magnetic_order": "none"}, "notes_on_the_results": {"notes": ["For the interpolation, each force constant, apart from the dipoles' part, which is summed by Ewald's method, is shared among its pair's periodic images, with weights that fall as the seventh power of their distance, and the shares are then adjusted to meet Born and Huang's conditions of rotational invariance and zero stress. That leaves the modes at the superlattice's own wavevectors as they were calculated.", "The zone's boundary is listed only where a wave doubles the cell. The softest mode there has 85% of its kinetic energy on Cd and 15% on S, and moves the atoms mostly perpendicular to c. Cd moves furthest.", "The dispersion's lines are in the reciprocal axes of the conventional cell, and run from Γ up to the wave that doubles the primitive cell. A point with * is interpolated, which is least sure for the lowest branches, and can make a real mode imaginary, or an imaginary one real. At ζ = 0 the longitudinal modes have their shift for that direction."]}, "run_times": {"this_property": ["r²SCAN single point, 17 runs (10 atoms, 128 k-points): 31 to 39 s each on 4 vCPUs (AMD EPYC), summing to 9.8 min.", "r²SCAN single point, 54 runs (20 atoms, 64 k-points): 14 to 24 s each on 16 vCPUs (AMD EPYC), summing to 17 min.", "r²SCAN DFPT permittivity and Born charges with their ground state (10 atoms, 81 k-points, further k-points of its own for the field's response): 29 s on 16 vCPUs (AMD EPYC).", "phonopy, phonon spectrum and thermal properties from given force constants (10 atoms): 4 s on 4 vCPUs (AMD EPYC).", "phonopy, phonon spectrum and thermal properties from given force constants (10 atoms): 16 s on 1 vCPU (Intel Xeon).", "phonopy, phonon density of states from given force constants (10 atoms): 7 s on 1 vCPU (Intel Xeon).", "phonopy, phonon dispersion from given force constants (10 atoms): 1 s on 1 vCPU (Intel Xeon).", "Together these used 5.4 vCPU-hours."]}}